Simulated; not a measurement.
{"formula": "Ca4PBr5", "space_group": "C2/m", "property": "electric field gradients and quadrupole couplings", "method": {"name": "r²SCAN+rVV10", "program": "dft", "known_error": "In our tests on 74 crystals, 83 quadrupole couplings of various elements lay typically 10% from the measured ones, and within 25% four times in five, though small ones can be far off."}, "notes": ["The gradients are for atoms at rest. Vzz is the tensor's principal value of largest size. A coupling is the size of eQVzz/h, for the isotope's tabulated quadrupole moment Q (Stone, IAEA, INDC(NDS)-0833, 2021). A site's number counts its element's sites in the structure's order.", "The remaining notes are on the crystal's structure and ground state.", "The gap of a halide in r²SCAN+rVV10 is typically 25 to 35% too narrow, by our tests."], "values": {"sites": {"Ca1": {"Vzz_1e21_V_per_m2": -1.28, "asymmetry": 0.28, "isotope": "43Ca", "quadrupole_coupling_size_MHz": 1.26, "highest_NQR_line_MHz": 0.268}, "Ca2": {"Vzz_1e21_V_per_m2": 1.73, "asymmetry": 0.67, "isotope": "43Ca", "quadrupole_coupling_size_MHz": 1.7, "highest_NQR_line_MHz": 0.348}, "P": {"Vzz_1e21_V_per_m2": 0.41, "asymmetry": 0.17}, "Br1": {"Vzz_1e21_V_per_m2": -12.3, "asymmetry": 0.38, "Vzz_axis": "at 89° to its shortest bond (to Ca)", "isotope": "79Br", "quadrupole_coupling_size_MHz": 92.1, "highest_NQR_line_MHz": 47.1}, "Br2": {"Vzz_1e21_V_per_m2": 4.86, "asymmetry": 0.18, "Vzz_axis": "towards a neighbouring Ca", "isotope": "79Br", "quadrupole_coupling_size_MHz": 36.3, "highest_NQR_line_MHz": 18.2}, "Br3": {"Vzz_1e21_V_per_m2": -0.94, "asymmetry": 0.62, "Vzz_axis": "at 67° to its shortest bond (to Ca)", "isotope": "79Br", "quadrupole_coupling_size_MHz": 6.99, "highest_NQR_line_MHz": 3.71}}}, "structure": {"cell": {"a": 18.087, "b": 4.183, "c": 8.185, "beta": 105.25}, "sites": [["Ca", "4i", 0.1613, 0, 0.1012], ["Ca", "4i", 0.4975, 0, 0.7637], ["P", "2a", 0, 0, 0], ["Br", "2c", 0, 0, 0.5], ["Br", "4i", 0.3309, 0, 0.1521], ["Br", "4i", 0.3304, 0, 0.655]], "relaxed_in": "r²SCAN+rVV10", "starting_structure": "a calculated one from the Alexandria database"}, "ground_state": {"method": "r²SCAN+rVV10", "program": "dft", "energy_above_hull_meV_per_atom": 3, "magnetic_order": "none"}, "notes_on_the_results": {"notes": ["By Löwdin's projections, Br1's p orbital along the axis of Vzz holds 1.91 electrons, and the two across it 1.80 each on average; Br2's p orbital along the axis of Vzz holds 1.80 electrons, and the two across it 1.84 each on average; Br3's p orbital along the axis of Vzz holds 1.83 electrons, and the two across it 1.82 each on average. These counts move charge from anions to cations, so they compare only between sites with like neighbours, and to about 0.03 electron. In our tests an imbalance of under 0.2 electron followed the gradient poorly."]}, "run_times": {"this_property": ["r²SCAN+rVV10 single point with electric field gradients (10 atoms, 135 k-points): 6 s on 16 vCPUs (Intel Xeon).", "r²SCAN+rVV10 single point (10 atoms, 135 k-points): 7 s on 16 vCPUs (AMD EPYC).", "Together these used 3.5 vCPU-minutes."]}}